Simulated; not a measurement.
{"formula": "EuSi2", "space_group": "I4_1/amd", "property": "surface energy and work function", "of": {"face": "(1 0 1)", "termination": "Eu, with Si at 0.68 Å beneath it as cut"}, "method": {"name": "r²SCAN on a slab", "program": "dft", "known_error": "In our r²SCAN tests on four faces of Fe and Ni, work functions were 0.25 to 1.0 eV too low, and Fe's mean surface energy matched measurement; other magnets' are untested."}, "notes": ["The slab was started in the crystal's magnetic order, and no other was tried at the face.", "The surface stress is rough: in our test on one face of a metal, it went from 0.8 to 1.9 N/m with the mesh and the thickness.", "The moments are sizes, for each element's outermost atoms, however deep those lie. Each is within a sphere whose radius is about 0.4 of its atom's shortest bond, so a change in that bond at the face changes the value by that alone.", "The cut breaks 32.8 Eu–Si (3.11 to 3.24 Å) and 3.3 Si–Si (2.41 Å) bonds per nm², for the two new faces together.", "The slab is bare and stoichiometric. A learned potential (PET-OMat) chose its cut and starting positions, from which r²SCAN relaxed it. A reconstruction may have been missed, and no other thickness was tried.", "The remaining notes are on the crystal's structure and ground state.", "r²SCAN puts Eu's filled 4f levels too high, which narrows the gap of a compound of divalent Eu or closes it, and its volume can be 5% too small. It also binds trivalent Eu too weakly, by about 0.6 eV for each Eu atom beyond its usual error, in our test against measurement.", "r²SCAN can choose the wrong magnetic order in a metal."], "caution": "The crystal's structure or ground state is in some doubt; see the notes after the results.", "values": {"surface_energy_J_per_m2": 0.95, "work_function_eV": 2.49, "tensile_surface_stress_averaged_over_directions_N_per_m": 0.5, "outer_atoms_move_out_from_slab_middle_A": {"Eu": -0.18}, "moment_within_spheres_of_topmost_atoms_μB": {"Eu": 6.81}, "their_moment_within_spheres_in_the_crystal_μB": {"Eu": 6.73}}, "structure": {"origin_choice": 2, "cell": {"a": 4.274, "c": 13.635}, "sites": [["Eu", "4a", 0, 0.75, 0.125], ["Si", "8e", 0, 0.25, 0.2906]], "relaxed_in": "r²SCAN", "starting_structure": "a measured one from the Crystallography Open Database", "slab": {"atoms": 24, "thickness_A": 16.3, "surface_cell": {"a": 4.27, "b": 7.45, "gamma": 106.7}}}, "ground_state": {"method": "r²SCAN", "program": "dft", "energy_above_hull_meV_per_atom": 0, "magnetic_order": "antiferromagnetic"}, "notes_on_the_results": {"notes": ["The remaining notes are on the crystal's structure and ground state.", "Learned potentials relaxed some other structures of this formula and put them higher, and DFT didn't calculate them, so one may still be lower."]}, "run_times": {"this_property": ["The learned potential PET-OMat, first guess at the structure, which DFT may not use (12 atoms): 7 s on 4 vCPUs (AMD EPYC).", "The learned potential PET-OMat, screening and relaxations of candidate slabs, 3 runs (at most 96 atoms): from 28 s (1 face) to 3.8 min (12 faces) on 16 vCPUs (AMD EPYC), summing to 5.1 min.", "r²SCAN relaxation in a fixed cell, 4 runs (spin-polarised, cell with vacuum): from 62 s (24 atoms, 45 k-points, 5 steps) to 1.7 min (48 atoms, 25 k-points, 4 steps) on 16 vCPUs (AMD EPYC), summing to 5.2 min.", "r²SCAN single point, 8 runs (spin-polarised): from 52 s (12 atoms, 910 k-points) to 2.1 min (24 atoms, 490 k-points) on 16 vCPUs (AMD EPYC), summing to 11 min.", "Together these used 5.7 vCPU-hours.", "These runs were for 4 cuts of its faces together."]}}